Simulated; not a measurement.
{"series": "Al(hfac)* → Al* + hfac* (hfac is hexafluoroacetylacetonate, C5HO2F6), on the clean faces of conductors", "what_changes": "the face", "about": "These values are gathered from the members' own records, and the series may have further members that aren't given here. A pair of members is compared in the methods that have both. The methods disagree on it if two put it in opposite orders, each by more than any stated margin, and it's otherwise too close to tell if one is within that margin. Signs are counted likewise. A percentage is null where the mean size is within the margin. Agreement between methods doesn't show that they're right.", "quantities": [{"quantity": "the reaction's energy, in eV", "methods_and_checks": ["Plane-wave PAW DFT. rev-vdW-DF2 made the structures and vibrations, from starts that learned potentials proposed, and r²SCAN+rVV10, optB88-vdW and RPBE are single points on those structures. optB88-vdW is close kin to rev-vdW-DF2, so their agreement shows little, and RPBE has no dispersion, so it binds large fragments too weakly. A star marks what is adsorbed. Each fragment is alone in its cell on a clean face, where a film that grows is crowded and rough. Energies are electronic, with no zero-point energy unless they say so. Against 9 binding energies of H, O and small molecules on Ru, Rh and Ir, derived from measurements, the mean absolute error was 0.33 eV (29% of the mean size) in rev-vdW-DF2, 0.49 (43%) in r²SCAN+rVV10, 0.33 (29%) in optB88-vdW and 0.29 (25%) in RPBE. In rev-vdW-DF2, all of them were too strong. RPBE's error is mostly that of NH₃ and two alkanes, which it binds too weakly or not at all. In rev-vdW-DF2, 7 differences between them of over 0.2 eV (0.61 on average) were 25% off, and 100% had the right sign. So rev-vdW-DF2 missed our pass mark (0.2 eV and 25%, with differences under 50% off and 85% right in sign). Trends between faces are barely tested. No measured case had a halogen, a precursor or a large ligand, or was on Mo or a compound. In all 26 whole reactions that were checked against tabulated enthalpies (of metal halides, carbonyls and RuO₄), all four methods put the way from the gaseous precursor to the film too far uphill, by a mean 1.6 to 1.9 eV a molecule (47% to 57% of the mean size). Their spread doesn't show this error, and how it's shared among the steps is unknown."], "members": [{"member": "Cu(111)", "rev-vdW-DF2": 2.15, "r²SCAN+rVV10": 1.99, "optB88-vdW": 2.09, "RPBE": 2.89}, {"member": "Ir(111)", "rev-vdW-DF2": 1.29, "r²SCAN+rVV10": 1.29, "optB88-vdW": 1.4, "RPBE": 1.58}, {"member": "Rh(100)", "rev-vdW-DF2": 0.38, "r²SCAN+rVV10": 0.47, "optB88-vdW": 0.4, "RPBE": 0.34}, {"member": "Rh(111)", "rev-vdW-DF2": 1.2, "r²SCAN+rVV10": 1.25, "optB88-vdW": 1.27, "RPBE": 1.32}, {"member": "Rh(211)", "rev-vdW-DF2": 1.06, "r²SCAN+rVV10": 1.06, "optB88-vdW": 1.15, "RPBE": 1.49}, {"member": "Ru(0001)", "rev-vdW-DF2": 1.08, "r²SCAN+rVV10": 1.14, "optB88-vdW": 1.15, "RPBE": 1.07}, {"member": "η₂-CuAl(001)", "rev-vdW-DF2": 0.4, "r²SCAN+rVV10": 0.58, "optB88-vdW": 0.32, "RPBE": 0.17}, {"member": "θ-CuAl₂(001)", "note": "hfac* moves an atom of the slab by 0.89 Å, so it doesn't simply lie on the face as that was cut.", "rev-vdW-DF2": -0.67, "r²SCAN+rVV10": -0.45, "optB88-vdW": -0.78, "RPBE": -0.7}, {"member": "θ-CuAl₂(101)", "note": "hfac* moves an atom of the slab by 0.81 Å, so it doesn't simply lie on the face as that was cut.", "rev-vdW-DF2": 0.46, "r²SCAN+rVV10": 0.42, "optB88-vdW": 0.48, "RPBE": 0.91}], "agreement": {"margin": 0.05, "all methods but RPBE": {"on_each_member's_sign": {"agree": 9, "disagree": 0}, "on_each_pair's_order": {"agree": 31, "disagree": 2, "too_close_to_tell": 3}}, "all methods": {"on_each_member's_sign": {"agree": 9, "disagree": 0}, "on_each_pair's_order": {"agree": 30, "disagree": 4, "too_close_to_tell": 2}}, "r²SCAN+rVV10 against rev-vdW-DF2": {"on_each_member's_sign": {"agree": 9, "disagree": 0}, "on_each_pair's_order": {"agree": 31, "disagree": 1, "too_close_to_tell": 4}, "mean_difference": 0.0444, "mean_absolute_difference_as_percent_of_the_mean_size": 9.2, "mean_absolute_difference_in_changes_between_members_as_percent_of_their_mean_size": 14.9}, "optB88-vdW against rev-vdW-DF2": {"on_each_member's_sign": {"agree": 9, "disagree": 0}, "on_each_pair's_order": {"agree": 34, "disagree": 0, "too_close_to_tell": 2}, "mean_difference": 0.0144, "mean_absolute_difference_as_percent_of_the_mean_size": 7.2, "mean_absolute_difference_in_changes_between_members_as_percent_of_their_mean_size": 10.5}, "RPBE against rev-vdW-DF2": {"on_each_member's_sign": {"agree": 9, "disagree": 0}, "on_each_pair's_order": {"agree": 33, "disagree": 1, "too_close_to_tell": 2}, "mean_difference": 0.191, "mean_absolute_difference_as_percent_of_the_mean_size": 26.9, "mean_absolute_difference_in_changes_between_members_as_percent_of_their_mean_size": 40.5}}}, {"quantity": "the barrier, as the rise from the reactants to the highest of them, the top and the products, in eV", "methods_and_checks": ["Plane-wave PAW DFT. rev-vdW-DF2 made the structures and vibrations, from starts that learned potentials proposed, and r²SCAN+rVV10, optB88-vdW and RPBE are single points on those structures. optB88-vdW is close kin to rev-vdW-DF2, so their agreement shows little, and RPBE has no dispersion, so it binds large fragments too weakly. A star marks what is adsorbed. Each fragment is alone in its cell on a clean face, where a film that grows is crowded and rough. Energies are electronic, with no zero-point energy unless they say so. Against 15 barriers of small molecules on Ru, Rh, Ir and NiAl, derived from measurements (three are those of functionals that match molecular beams, one of them RPBE), the mean absolute error was 0.41 eV (46% of the mean size) in rev-vdW-DF2, 0.50 (55%) in r²SCAN+rVV10, 0.35 (39%) in optB88-vdW and 0.16 (18%) in RPBE. On average rev-vdW-DF2 put the 7 from the gas 0.56 eV (77%) too low, the 5 splittings on the surface 0.29 eV (31%) too low and the 3 recombinations 0.28 eV (22%) too high. In rev-vdW-DF2, 29 differences between them of over 0.2 eV (0.87 on average) were 58% off, and 86% had the right sign. So rev-vdW-DF2 missed our pass mark (0.2 eV and 25%, with differences under 50% off and 85% right in sign). RPBE met it. Trends between faces are barely tested. No measured case had a halogen, a precursor or a large ligand, or was on Mo or a silicide. In all 26 whole reactions that were checked against tabulated enthalpies (of metal halides, carbonyls and RuO₄), all four methods put the way from the gaseous precursor to the film too far uphill, by a mean 1.6 to 1.9 eV a molecule (47% to 57% of the mean size). Their spread doesn't show this error, and how it's shared among the steps is unknown."], "members": [{"member": "Cu(111)", "rev-vdW-DF2": 2.15, "r²SCAN+rVV10": 2.08, "optB88-vdW": 2.09, "RPBE": 2.89}, {"member": "Ir(111)", "rev-vdW-DF2": 1.53, "r²SCAN+rVV10": 1.65, "optB88-vdW": 1.6, "RPBE": 1.8}, {"member": "Rh(100)", "r²SCAN+rVV10": 1.53, "optB88-vdW": 1.23, "RPBE": 1.27}, {"member": "Rh(111)", "rev-vdW-DF2": 1.45, "r²SCAN+rVV10": 1.6, "optB88-vdW": 1.51, "RPBE": 1.59}, {"member": "Rh(211)", "rev-vdW-DF2": 1.7, "r²SCAN+rVV10": 1.9, "optB88-vdW": 1.68, "RPBE": 1.63}, {"member": "Ru(0001)", "rev-vdW-DF2": 1.39, "r²SCAN+rVV10": 1.59, "optB88-vdW": 1.45, "RPBE": 1.43}, {"member": "η₂-CuAl(001)", "r²SCAN+rVV10": 1.62, "RPBE": 1.41}, {"member": "θ-CuAl₂(001)", "note": "hfac* moves an atom of the slab by 0.89 Å, so it doesn't simply lie on the face as that was cut.", "r²SCAN+rVV10": 0.3, "optB88-vdW": 0.05, "RPBE": 0.07}, {"member": "θ-CuAl₂(101)", "note": "hfac* moves an atom of the slab by 0.81 Å, so it doesn't simply lie on the face as that was cut. ", "rev-vdW-DF2": 1.3, "r²SCAN+rVV10": 1.4, "optB88-vdW": 1.31, "RPBE": 1.0}]}]}